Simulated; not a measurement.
{"formula": "MnFe3", "space_group": "Pm-3n", "property": "relaxed structure and formation energy", "method": {"name": "r²SCAN", "program": "dft", "known_error": "On magnetic metals in our tests, it missed measured formation enthalpies by 0.08 eV per atom and volumes by 2% on average. Its competing phases and elements may have used any of our builds. Put on one zero, their energies agreed within 0.13 meV per atom in nine of ten, but about one magnetic run in fifty ended in another state."}, "notes": ["A learned potential took the relaxation's first steps, and DFT finished it. No distortion of lower symmetry was looked for, except any that an order of spins or orbitals brings, so the crystal may be unstable against one.", "The hull is built from a list of measured and predicted phases of these elements, in the same method. Most of those were relaxed by a learned potential and then loosely by DFT, which in a few left the potential's cell as it was.", "In our tests the cohesive energies of 22 transition metals missed by 0.4 eV per atom on average, and a compound carries its elements' errors in proportion.", "The states at the Fermi level are averaged over about 0.1 eV.", "The formation energy is relative to antiferromagnetic δ-Mn (lower in r²SCAN than its usual form) and ferromagnetic bcc Fe.", "r²SCAN puts the magnetic metals Cr, Fe and Co too low in energy beside many of their compounds, so one that has been made can seem unstable, most of all where that element is among its competing phases. In our tests, the formation energies of CoSb, Co₂P, Zr₂Co, HfCo₂, FeGe, FeSi and Cr₃Si lay about 0.1 to 0.2 eV per atom above measured ones, but those of Pt's alloys with Cr or Fe (CrPt₃, FePt, FePt₃ and Fe₃Pt) lay about as far below.", "r²SCAN can give a metal moments that are too large, or that the real one lacks, and can choose the wrong order."], "structure": {"cell": {"a": 4.605}, "sites": [["Mn", "2a", 0, 0, 0], ["Fe", "6c", 0.25, 0, 0.5]], "relaxed_in": "r²SCAN", "before_relaxation": {"source": "a calculated one from the Alexandria database", "space_group": "Pm-3n", "cell": {"a": 4.515}, "sites": [["Mn", "2a", 0, 0, 0], ["Fe", "6c", 0.25, 0, 0.5]]}}, "values": {"formation_energy_eV_per_atom": 0.123, "energy_above_hull_meV_per_atom": 123, "cohesive_energy_eV_per_atom": 4.18, "band_gap_eV": 0.0, "states_at_fermi_level_per_eV_per_atom": 0.35, "unenhanced_sommerfeld_coefficient_mJ_per_K2_per_mol_of_atoms": 0.83, "density_g_per_cm3": 7.56, "volume_Å3_per_atom": 12.21, "magnetic_order": "ferrimagnetic", "kind_of_order_is_decided_in_this_method": true, "net_moment_μB_per_formula_unit": 4.76, "dimensions_of_bonding": 3, "is_polar": false, "nearest_neighbours_Å": {"Fe–Fe": 2.3, "Mn–Fe": 2.57}, "neighbours": {"Mn": "12 Fe at 2.57 Å [icosahedron]", "Fe": "10 Fe (2 at 2.30 and 8 at 2.82 Å) and 4 Mn at 2.57 Å"}, "shortest_distances_of_other_pairs_Å": {"Mn–Mn": 3.99}, "lowest_mixture_of_other_formulas": [{"formula": "Fe", "share_of_atoms": 0.75}, {"formula": "Mn", "share_of_atoms": 0.25}], "energy_above_that_mixture_meV_per_atom": 123}, "notes_on_the_results": {"notes": ["Another structure of this formula, one from the Materials Project in space group P4/mmm, lies 43 meV per atom below the crystal. That structure has a formation energy of 0.080 eV per atom and 12.1 Å³ per atom, and is listed with 4 atoms in its primitive cell. On its own mesh of k-points, that structure's gap is zero in r²SCAN."]}, "run_times": {"relaxation_and_ground_state": ["The learned potential PET-OMat, first guess at the structure, which DFT may not use (8 atoms): 7 s on 4 vCPUs (Intel Xeon).", "r²SCAN single point, 19 runs (8 atoms, spin-polarised): from 6 s (432 k-points, light settings) to 61 s (500 k-points, light settings) on 4 vCPUs (Intel Xeon), summing to 8.2 min.", "r²SCAN single point, 2 runs (spin-polarised, light settings): 19 s (8 atoms, 500 k-points) and 44 s (16 atoms, 6×6×6 k-mesh) on 16 vCPUs (Intel Xeon).", "r²SCAN relaxation (8 atoms, 500 k-points, spin-polarised, 6 steps): 25 s on 4 vCPUs (Intel Xeon).", "r²SCAN relaxation, 2 runs (8 atoms, 500 k-points, spin-polarised): 11 s (6 steps) and 26 s (7 steps) on 16 vCPUs (Intel Xeon).", "r²SCAN single point with band energies (8 atoms, 11×11×11 k-mesh, bands at 91 k-points, spin-polarised): 10 s on 16 vCPUs (Intel Xeon).", "Together these used 64 vCPU-minutes."]}}